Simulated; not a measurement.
{"formula": "La2SiO5", "space_group": "C2/c", "property": "elastic stiffness", "method": {"name": "r²SCAN, from the stresses under strains of about 1% with the atoms relaxed, at 0 K", "program": "dft", "known_error": "In our tests of r²SCAN on semiconductors and insulators without moments, the bulk modulus was typically 6% from the measured one (167 crystals), and the shear modulus 4%, mostly too high (57)."}, "notes": ["The constants are the independent ones, in Voigt's notation, with x along a and y in the plane of a and b.", "The first three moduli are a polycrystal's, as Hill's means of Reuss's and Voigt's bounds, and they give the sound speeds and the Debye temperature. The hydrostatic bulk modulus is a single crystal's, in the limit of zero pressure. The minimum conductivity is Cahill's estimate of what vibrations alone would carry in the same solid fully disordered, at high temperature, and isn't the crystal's.", "An elastically stable crystal can still have unstable vibrations.", "The remaining notes are on the crystal's structure and ground state.", "The gap in r²SCAN is typically 20 to 30% too narrow, by our tests."], "caution": "Some of these results are doubtful; see the notes after them.", "values": {"bulk_modulus_GPa": 62.3, "shear_modulus_GPa": 33.1, "young_modulus_GPa": 84.3, "poisson_ratio": 0.27, "elastically_stable": true, "elastic_constants_GPa": {"C11": 95.6, "C12": 28.7, "C13": 5.9, "C22": 169, "C23": 77.4, "C33": 125, "C44": 55.1, "C55": 30.3, "C66": 14.0, "C15": -2.1, "C25": -3.8, "C35": -1.0, "C46": 7.3}, "density_g_per_cm3": 4.93, "hydrostatic_bulk_modulus_GPa": 56.4, "bulk_modulus_bounds_GPa": [56.4, 68.2], "shear_modulus_bounds_GPa": [27.8, 38.4], "universal_anisotropy_index": 2.1, "bulk_over_shear_modulus": 1.88, "young_moduli_along_x_y_z_GPa": [90.1, 115, 88.6], "linear_compressibilities_along_x_y_z_per_TPa": [9.72, 1.14, 6.86], "longitudinal_sound_speed_km_per_s": 4.65, "transverse_sound_speed_km_per_s": 2.59, "mean_sound_speed_km_per_s": 2.89, "debye_temperature_K": 339, "minimum_lattice_thermal_conductivity_W_per_m_K": 0.85}, "structure": {"cell": {"a": 11.433, "b": 11.853, "c": 11.655, "beta": 98.8}, "sites": [["La", "8f", 0.0253, 0.1383, 0.4294], ["La", "8f", 0.1411, 0.3571, 0.9302], ["La", "8f", 0.1915, 0.3327, 0.2575], ["Si", "4e", 0, 0.8725, 0.25], ["Si", "8f", 0.1683, 0.4023, 0.5595], ["O", "4e", 0, 0.248, 0.25], ["O", "8f", 0.0217, 0.0514, 0.637], ["O", "8f", 0.0595, 0.3123, 0.5389], ["O", "8f", 0.1155, 0.2077, 0.7898], ["O", "8f", 0.1293, 0.4818, 0.1197], ["O", "8f", 0.1659, 0.22, 0.0767], ["O", "8f", 0.2047, 0.4439, 0.4344], ["O", "8f", 0.2159, 0.1567, 0.3661]], "relaxed_in": "r²SCAN", "starting_structure": "a calculated one from the Materials Project"}, "ground_state": {"method": "r²SCAN", "program": "dft", "energy_above_hull_meV_per_atom": 76, "magnetic_order": "none"}, "notes_on_the_results": {"notes": ["The crystal is so anisotropic that its polycrystal's shear modulus, and what follows from that, is only a rough guide.", "The remaining notes are on the crystal's structure and ground state.", "The crystal lies 76 meV per atom above another structure of this formula, one from the Materials Project in space group P2_1/c."]}, "run_times": {"this_property": ["r²SCAN relaxation in a fixed cell for the elastic constants, 9 runs (48 atoms, 30 k-points): from 23 s (2 steps) to 65 s (6 steps) on 16 vCPUs (AMD EPYC), summing to 7.5 min."]}}